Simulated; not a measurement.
{"formula": "Y2CoAl", "space_group": "P4/mmm", "property": "Bader charges", "method": {"name": "r²SCAN, with Bader's analysis of the density", "program": "our DFT code", "known_error": "In our tests on over 100 crystals, our DFT code's and VASP's mean charges of an element differed by 0.01 e in the median, and by about 0.3 e at most, in perchlorates, where our DFT code's match a calculation with all the electrons."}, "notes": ["A Bader charge is not an oxidation state: in a salt it's usually smaller, and in an alloy it also counts how the atoms share the space.", "Our own script averages the atoms' charges, and gives any maximum of the density on a bond between two like atoms of a non-metal or metalloid to those atoms.", "Electrons between the atoms, as in an electride, count as an atom's unless the density has a maximum there.", "The remaining notes are on the crystal's structure and ground state.", "r²SCAN puts the magnetic metals Cr, Fe and Co too low in energy beside many of their compounds, so one that has been made can seem unstable, most of all where that element is among its competing phases.", "r²SCAN can give a metal moments that are too large, or that the real one lacks, and can choose the wrong order."], "structure": {"cell": {"a": 3.485, "c": 7.167}, "sites": [["Y", "2g", 0, 0, 0.2297], ["Co", "1c", 0.5, 0.5, 0], ["Al", "1d", 0.5, 0.5, 0.5]], "relaxed_in": "r²SCAN", "starting_structure": "a calculated one from the Alexandria database"}, "values": {"mean_charges_e": {"Y": 1.42, "Co": -1.53, "Al": -1.31}, "mean_basin_volumes_Å3": {"Y": 16.8, "Co": 24.5, "Al": 29.0}}, "ground_state": {"method": "r²SCAN", "program": "our DFT code", "energy_above_hull_meV_per_atom": 3, "magnetic_order": "antiferromagnetic"}, "run_times": {"this_property": ["Our DFT code, r²SCAN single point with Bader charges (8 atoms, 1,176 k-points, spin-polarised): 15 s on 16 vCPUs (AMD EPYC)."]}}